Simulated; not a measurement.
{"step": "Co(CO)2(NO)* → Co(CO)(NO)* + CO*", "face": "CoSi(100)", "about": "Part of a network of reactions for the thermal atomic layer deposition of CoSi on itself. The slab was cut from the crystal at rev-vdW-DF2's lattice (a = 4.419 Å), and is 7.5 Å thick, with its lowest 50% of atoms held and Co and Si outermost. In rev-vdW-DF2 it had the lowest surface energy, by only 1 to 3%, of 29 endings of 6 low-index faces that aren't polar, each in its smallest cell, at chemical potentials midway between those of the film's equilibria with its two neighbouring solids. In rev-vdW-DF2's tests of this slab with Cl, CO and an adatom, a finer k-mesh than the energies' moved an energy of adsorption by up to 0.008 eV (0.5%), a wider cell (where the site was the same) by 0.005 eV (0.3%), and more held layers by 0.01 eV (0.7%), where the percentages are of those energies' mean size. The clean slab has no moment in rev-vdW-DF2, but r²SCAN+rVV10 has a magnetic state that is 20 meV an atom lower, which isn't used.", "method": "Plane-wave PAW DFT in our DFT code. rev-vdW-DF2 made the structures and vibrations, from starts that learned potentials proposed, and r²SCAN+rVV10, optB88-vdW and RPBE are single points on those structures. optB88-vdW is close kin to rev-vdW-DF2, so their agreement shows little, and RPBE has no dispersion, so it binds large fragments too weakly. A star marks what is adsorbed. Each fragment is alone in its cell on a clean face, where a film that grows is crowded and rough. Energies are electronic, with no zero-point energy unless they say so. The slab is Co48Si48, with its lowest 48 atoms held, in a cell of 1.17 nm² by 25 Å, with a dipole correction. Its k-mesh is 2×2 shifted for structures and 3×3 for energies, which are extrapolated from a Gaussian smearing of 0.2 eV. Each energy had a search for lower electronic states. rev-vdW-DF2's also tested for a magnet, and the other methods have spin only where it found one. Wavenumbers are with the slab held still, so by the reduced mass the stretch of a bond to one of its atoms is too low, by up to about half where that atom is much the lighter. Reactants and products are each at their lowest found, and apart, from runs that aren't among those timed here. Atoms count as bonded within 1.22 times the sum of their covalent radii plus 0.1 Å, and hollows of different stacking aren't told apart.", "search": "The learned potential PET-MAD began 18 scans and 40 guesses with the bonds half made, and refined the lowest, which it also tried at 24 other places. Another learned potential climbed from 32 copies of the lowest tops. DFT tried 1 of the lowest paths, and a lower one may exist. Moves between sites and conformers are taken to be faster than the step. One calculator jumped between all these structures, which is the likely cause of any warning on its trajectory's energy.", "known_errors": ["Against 15 barriers of small molecules on Ru, Rh, Ir and NiAl, derived from measurements (three are those of functionals that match molecular beams, one of them RPBE), the mean absolute error was 0.41 eV (46% of the mean size) in rev-vdW-DF2, 0.50 (55%) in r²SCAN+rVV10, 0.35 (39%) in optB88-vdW and 0.16 (18%) in RPBE. On average rev-vdW-DF2 put the 7 from the gas 0.56 eV (77%) too low, the 5 splittings on the surface 0.29 eV (31%) too low and the 3 recombinations 0.28 eV (22%) too high. In rev-vdW-DF2, 29 differences between them of over 0.2 eV (0.87 on average) were 58% off, and 86% had the right sign. So rev-vdW-DF2 missed our pass mark (0.2 eV and 25%, with differences under 50% off and 85% right in sign). RPBE met it. Trends between faces are barely tested. No measured case had a halogen, a precursor or a large ligand, or was on Mo or a silicide.", "In all 26 whole reactions that were checked against tabulated enthalpies (of metal halides, carbonyls and RuO₄), all four methods put the way from the gaseous precursor to the film too far uphill, by a mean 1.6 to 1.9 eV a molecule (47% to 57% of the mean size). Their spread doesn't show this error, and how it's shared among the steps is unknown.", "A random 162 steps were searched again on PET-MAD alone, about three times as hard and from another seed. In rev-vdW-DF2 its top was over 0.1 eV lower (about 14% of a typical barrier) in 24, and that much higher in 11. Only 10 of the lower ones were converged saddles that lead to the products, and those were at most 0.5 eV lower.", "As a test of the program alone, VASP made r²SCAN+rVV10 single points on the same structures for 1099 steps of smaller fragments without spin. Its barriers differed from our DFT code's by a mean 0.004 eV (0.6% of their mean size), and by at most 0.03."], "outcome": "The top is a saddle that was converged on DFT's forces, with a negative curvature along its mode. DFT relaxations from its two sides gave the structures before and after it. Those could stop at 0.05 eV/Å, so either may be a shelf and no true minimum.", "top_above_the_reactants_eV": {"rev-vdW-DF2": 0.1, "r²SCAN+rVV10": 0.08, "optB88-vdW": 0.1, "RPBE": 0.07, "range": "0.03 eV, of values near zero (0.02 eV without RPBE)"}, "reaction_energy_eV": {"rev-vdW-DF2": -0.51, "r²SCAN+rVV10": -0.61, "optB88-vdW": -0.52, "RPBE": -0.57, "range": "0.10 eV, 18% of their mean size (0.10 eV without RPBE)", "signs": "agree"}, "rates": {"about": "By transition-state theory, at kT/h over the highest in free energy of the top and the two sides, with no tunnelling, diffusion or count of equivalent paths. Where two fragments meet, a constant is per site, and is to be multiplied by both coverages. The adsorbate's atoms vibrate harmonically on a rigid slab, with imaginary modes and those under 50 cm⁻¹ raised to that, which understates the entropy of what is loosely bound.", "°C": [200, 300, 400], "forward": {"rev-vdW-DF2_zero_point_change_to_the_top_eV": -0.01, "rev-vdW-DF2_prefactor_over_the_top_at_300_°C_per_s": "5.6e+12", "log10_rate_constant_per_s": {"rev-vdW-DF2": [11.8, 12.0, 12.1], "r²SCAN+rVV10": [12.0, 12.1, 12.3], "optB88-vdW": [11.8, 12.0, 12.1], "RPBE": [12.1, 12.2, 12.3], "range": [0.3, 0.2, 0.2], "range_without_RPBE": [0.2, 0.1, 0.2]}}, "backward": {"rev-vdW-DF2_zero_point_change_to_the_top_eV": -0.03, "rev-vdW-DF2_prefactor_over_the_top_at_300_°C_per_s": "3.5e+12", "log10_rate_constant_per_s": {"rev-vdW-DF2": [6.4, 7.5, 8.3], "r²SCAN+rVV10": [5.6, 6.8, 7.7], "optB88-vdW": [6.3, 7.4, 8.2], "RPBE": [6.0, 7.2, 8.0], "range": [0.8, 0.7, 0.6], "range_without_RPBE": [0.8, 0.7, 0.6]}}}, "in_rev-vdW-DF2": {"apart": {"Co(CO)2(NO)*": "Co to 3 Co and 2 Si; C to 1 Co; N to 1 Co", "Co(CO)(NO)*": "Co to 2 Co and 2 Si; N to 1 Co", "CO*": "C to 1 Co"}, "along_the_path": {"before": {"eV_against_the_top_on_the_structures_mesh": -0.09, "parting_Co1–C2_Å": 1.91, "bonded": "Co to 3 Co and 2 Si; C to 1 Co; N to 1 Co"}, "top": {"eV_against_the_top_on_the_structures_mesh": 0.0, "parting_Co1–C2_Å": 2.35, "bonded": "Co to 3 Co and 2 Si; C to 1 Co; N to 1 Co"}, "after": {"eV_against_the_top_on_the_structures_mesh": -0.09, "parting_Co1–C2_Å": 3.04, "bonded": "Co to 3 Co and 2 Si; C to 1 Co; N to 1 Co"}}, "at_the_top": {"bonds_to_the_slab_Å": {"Co1–Si(s)": [2.34, 2.35], "Co1–Co(s)": [2.56, 2.64, 2.72], "C2–Co(s)": [1.78], "N6–Co(s)": [1.82]}, "own_bonds_Å": {"Co1–C2": 2.35, "C2–O3": 1.17, "Co1–C4": 1.76, "C4–O5": 1.15, "Co1–N6": 1.83, "N6–O7": 1.2}, "bader_charge_e": -0.59, "bader_charges_e": {"Co1": 0.34, "C2": 0.81, "O3": -1.1, "C4": 0.91, "O5": -1.1, "N6": -0.07, "O7": -0.39}, "work_function_eV": {"clean": 4.79, "with_it": 5.46}, "d_band_centre_of_the_bonded_atoms_when_clean_eV": -1.15, "largest_move_of_a_slab_atom_Å": 0.25, "wavenumbers_cm-1": "104i 50 55 72 78 105 146 168 239 258 326 405 410 418 445 453 501 565 1581 1910 1996", "structure_Å": "Co1 0.00 0.00 1.33; C2 0.65 2.20 1.86; O3 0.58 2.57 2.96; C4 1.01 -0.54 2.68; O5 1.67 -0.93 3.53; N6 -1.60 -0.68 1.90; O7 -2.06 -1.00 2.95; Co(s) 0.35 -1.51 -0.90; Si(s) -0.72 0.72 -0.79; Si(s) 1.96 0.02 0.05; Co(s) 0.87 2.15 0.09; Co(s) -2.12 -0.84 0.17"}}, "run_times": ["a search for a fragment's poses with the learned potential PET-MAD (103 atoms): 1,561 s on 16 vCPUs (AMD EPYC).", "a search for a step's saddles with the learned potential PET-MAD (103 atoms): 1,860 s on 16 vCPUs (AMD EPYC).", "rev-vdW-DF2 search for a saddle and its ends in our DFT code, with the learned potential PET-MAD choosing the steps (103 atoms): 623 s on 16 vCPUs (AMD EPYC).", "rev-vdW-DF2 relaxation of a slab in our DFT code (96 atoms): 26 s on 16 vCPUs (AMD EPYC).", "rev-vdW-DF2 single point on a slab in our DFT code, with a search for lower electronic states, 3 runs (96 to 103 atoms): 18 to 695 s each on 16 vCPUs (AMD EPYC).", "r²SCAN+rVV10 single point on a slab in our DFT code, with a search for lower electronic states, 2 runs (96 to 103 atoms): 173 to 187 s each on 16 vCPUs (AMD EPYC).", "optB88-vdW single point on a slab in our DFT code, with a search for lower electronic states, 2 runs (96 to 103 atoms): 42 to 86 s each on 16 vCPUs (AMD EPYC).", "RPBE single point on a slab in our DFT code, with a search for lower electronic states, 2 runs (96 to 103 atoms): 36 to 57 s each on 16 vCPUs (AMD EPYC).", "searches for saddles and their ends with a learned potential, and not DFT (103 atoms): 15 s on one shared H100.", "rev-vdW-DF2 force constants of an adsorbate by finite differences in our DFT code, 2 runs (103 atoms): 364 to 538 s each on 16 vCPUs (AMD EPYC)."]}